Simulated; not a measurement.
{"formula": "CdSiP2", "space_group": "I-42d", "property": "the optical frequencies, with the atoms that move in each", "method": {"name": "lattice dynamics at Γ, starting from the crystal as relaxed in revPBE+D3", "program": "our DFT code", "run_in": "revPBE+D3", "as_run": ["Our DFT code calculated the vibrations at Γ by perturbation theory in revPBE+D3, for the relaxed crystal."], "in_general": "The harmonic frequencies at the zone centre of the primitive cell are calculated in the ground state's own method and magnetic order, for a metal or an insulator. They leave out the longitudinal shift, anharmonicity and the rest of the zone, so they can't show that a crystal is stable. Against 15 or more crystals' measurements, r²SCAN's and HSE06's highest frequency was typically 2 or 3% off, more if soft. Our DFT code gives the force constants, or VASP the forces on displaced atoms, from which our own scripts take them. The scripts impose the crystal's symmetry and the acoustic sum rule, and find the modes."}, "notes": ["Our DFT code calculated the vibrations at Γ by perturbation theory in revPBE+D3, for the relaxed crystal."], "values": {"lowest_optical_vibration_at_Γ_in_cm⁻¹": 58, "highest_vibration_at_Γ_without_the_longitudinal_shift_in_cm⁻¹": 502}, "structure": {"cell": {"a": 5.642, "c": 10.307}, "sites": [["Cd", "4a", 0, 0, 0], ["Si", "4b", 0, 0, 0.5], ["P", "8d", 0.2952, 0.25, 0.125]], "relaxed_in": "revPBE+D3", "starting_structure": "a calculated one from the Open Quantum Materials Database"}, "notes_on_the_results": {"notes": ["Optical vibrations at Γ in cm⁻¹, each with the element that has the largest share of its kinetic energy: 58 (×2, 79% Cd), 86 (91% Cd), 104 (36% Cd), 152 (×2, 35% P), 248 (×2, 47% P), 289 (×2, 83% P), 298 (85% P), 299 (100% P), 311 (58% P), 333 (100% P), 397 (100% P), 462 (64% Si), 467 (×2, 63% Si), 502 (×2, 51% Si), 502 (55% P). In a polar crystal these are the transverse frequencies.", "Each element's frequency in cm⁻¹, if one of its atoms moved in every primitive cell, all in step, with the other atoms held, as a root mean square over sites and directions: Cd 127, Si 384 and P 333. The root mean square of all the frequencies at Γ, with the three acoustic ones as zero, is 310 cm⁻¹."]}, "run_times": {"this_calculation": ["Our DFT code, revPBE+D3 DFPT Γ-point phonons with their ground state, 2 runs (8 atoms): 26 s (147 k-points) and 92 s (600 k-points) on 16 vCPUs (AMD EPYC)."]}}